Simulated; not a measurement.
{"formula": "Ti3W(PO4)6", "space_group": "R3", "property": "point defect", "of": {"defect": "W on Ti's site", "site": ["Ti", "3a", 0, 0, 0]}, "method": {"name": "r²SCAN supercell at one k-point, searched from several starting structures in PBEsol, corrected for its size, and set against HSE06's band edges", "program": "VASP 6.6.1, with our DFT code for the band edges and the permittivity, and pydefect 0.10.1 for the correction"}, "notes": ["The band edges are HSE06's, by our DFT code, 3.9 eV apart. Aligned by the mean electrostatic potential, HSE06's valence-band top lies 0.79 eV below r²SCAN's, and its conduction-band bottom 0.35 eV above r²SCAN's, whose gap is 2.79 eV with the supercell's settings. These values leave out spin–orbit coupling, which narrows the ground state's gap by 0.09 eV. Unless it is said below, a deep level stays put while those edges move, so its depth changes by that edge's shift.", "Where W has a partly filled d or f shell, its levels are less sure, since r²SCAN misplaces such a shell.", "Each charge's spin was chosen at a k-point that splits degenerate levels, and in PBEsol unless another came close there, so a higher one may be the true one. Only the nearest neighbours are listed, so longer bonds may be left out.", "The remaining notes are on the crystal's structure and ground state.", "The gap in r²SCAN is typically 20 to 30% too narrow, by our tests."], "caution": "Some of these results are doubtful; see the notes after them.", "values": {"stable_charges": null, "transition_levels": null}, "structure": {"cell": {"a": 8.517, "c": 21.923}, "sites": [["Ti", "3a", 0, 0, 0], ["Ti", "3a", 0, 0, 0.2187], ["Ti", "3a", 0, 0, 0.5019], ["W", "3a", 0, 0, 0.7184], ["P", "9b", 0.0005, 0.7229, 0.1106], ["P", "9b", 0.0009, 0.2849, 0.6078], ["O", "9b", 0.0159, 0.8235, 0.0522], ["O", "9b", 0.0147, 0.8263, 0.7671], ["O", "9b", 0.0477, 0.2029, 0.5546], ["O", "9b", 0.0569, 0.2095, 0.267], ["O", "9b", 0.1528, 0.4776, 0.6178], ["O", "9b", 0.1607, 0.478, 0.3336], ["O", "9b", 0.1711, 0.7119, 0.1207], ["O", "9b", 0.1809, 0.7215, 0.8319]], "relaxed_in": "r²SCAN", "starting_structure": "a calculated one from the Materials Project"}, "ground_state": {"method": "r²SCAN", "program": "our DFT code", "energy_above_hull_meV_per_atom": 2, "magnetic_order": "none"}, "notes_on_the_results": {"notes": ["Charges from +2 to −2 were calculated, in a supercell of 102 atoms whose images lie 8.8 Å apart. There, at one mean-value k-point, away from Γ, VASP relaxed 23 defect structures with PBEsol, and then, with r²SCAN, the best at each charge that the defect held. A relaxation stops, often at its first step in the second functional, once it is predicted to gain under 4 meV more in the first or 8 meV in the second, and that gain is counted. One that runs out of steps may have up to 50 meV left. The size correction (after Kumagai and Oba) uses a static permittivity of 12.8 to 13.5 by axis. Of three sites it is on the one that is lowest at a charge of +2, by 0.12 and 0.16 eV in PBEsol. Its other charges were started only there, and on another site its levels may differ.", "The defect's levels aren't settled, since at a charge of −2 a run didn't finish or didn't settle.", "The study goes on without counting those runs of the defect, so none of the numbers below is settled. That leaves no calculated state at a charge of −2, though one there may be stable. It may lie far lower, so any formation energy below may be far too high, and any charge beyond those that were calculated is a guess. As the Fermi level rises through the gap, the defect's charge goes from +2 to +1, then 0. (+2/+1) lies 2.95 eV above the valence-band top and 0.98 eV below the conduction-band bottom. (+1/0) isn't settled: at a charge of 0, a further electron may well be held like the one before it, but this method can't show by how much. It isn't known whether the defect can turn negative.", "At a charge of +2, it has 6 O at 1.88 to 1.92 Å, where Ti had 6 O at 1.90 to 1.95 Å. At a charge of +1, with one unpaired electron and 65% of the atoms' spin on one W, it has 6 O at 1.90 to 1.95 Å, where Ti had 6 O at 1.90 to 1.95 Å.", "Formation energy, not settled: −0.45 eV with the Fermi level in mid-gap (−4.38 eV at the valence-band top and 2.32 eV or less at the conduction-band bottom), under the conditions of growth that favour the defect most, with chemical potentials, counted from the elements at 0 K, of −3.30 eV for W and −6.10 eV for Ti, in equilibrium with solid WO₃ from the Materials Project, solid TiP₂O₇ (structure by analogy) and solid W₇O₁₇(PO₄)₂ from the Materials Project. Under the conditions that favour it least, it costs 0.88 eV more. Where the energy is below zero, the defect would form until it had moved the Fermi level. These energies put the crystal 2 meV per atom above its competing phases of other formulas, which is within the functional's error, so it is taken as level with them, which narrows the chemical potentials' range or fixes them.", "At a charge of +1 the defect can capture a hole from the valence-band top, which frees 2.95 eV. Its luminescence isn't settled, since its levels aren't, so these numbers are only for information. The atoms then move, by 1.1 amu^½ Å in mass-weighted distance, and give 0.68 eV to phonons, so the emission peaks at 2.27 eV. Of that relaxation, 0.35 eV is the correction for the cell's size, mostly for the ions' polarisation beyond it. The motion and its forces are only those within the cell. By the forces that set off that motion, the phonons' mean energy is 115 meV, and so the Huang–Rhys factor is 6.0. That makes the band 0.66 eV wide at half its height in the cold, and 0.67 eV at 300 K. The two states' parabolas cross 1.9 eV up, which is the classical barrier to capture without light. Any error in HSE06's gap passes into these energies.", "These further numbers aren't settled. A state at a charge of 0 isn't counted, since some of the charge is in a band. If it is counted, then by r²SCAN's own states, at +2, +1, 0 and −1, (+1/0) lies 0.26 eV below the conduction-band bottom. A carrier in a wide orbital is counted from its band edge there, and moves with it from r²SCAN to HSE06. The energy of so spread an electron depends on the cell. At its one k-point, the perfect crystal's lowest empty level lies 0.01 eV above the conduction-band bottom."], "on_the_method": {"known_error": "This sort of defect wasn't checked systematically, but donors' levels deeper than 0.1 eV were 0.4 eV from measured ones on average, and anion vacancies' 0.6 eV; formation energies were 0.5 eV off for Schottky and Frenkel pairs, nearly all in halides, and a like calculation of neutral oxygen vacancies was 0.8 eV off."}}, "run_times": {"this_property": ["Our DFT code, r²SCAN single point (34 atoms, 3×3×3 k-mesh): 19 s on 4 vCPUs (AMD EPYC).", "Our DFT code, HSE06 single point with band energies (34 atoms, 3×3×3 k-mesh, bands at 3 k-points): 3.2 min on 16 vCPUs (AMD EPYC).", "Our DFT code, r²SCAN single point with band energies (34 atoms, 50 k-points, bands at 4 k-points): 11 s on 16 vCPUs (AMD EPYC).", "Our DFT code, r²SCAN DFPT Γ-point phonons, permittivity and Born charges with their ground state (34 atoms, 50 k-points, further k-points of its own for the field's response): 2.6 min on 16 vCPUs (AMD EPYC).", "pydefect, finite-size charge corrections, 23 runs: 1 to 4 s each on 4 vCPUs, summing to 48 s.", "Its runs, timed or not, include those on the perfect crystal, and any on an element, but not those behind its hull of competing phases."]}}